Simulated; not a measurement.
{"formula": "K2NpO4(O2)", "space_group": "C2/m", "property": "band gap", "method": {"name": "HSE06, without phonons or spin–orbit coupling, but for the values that name the coupling", "program": "dft", "known_error": "We have no test on such magnets, and in our tests on 44 magnetic insulators of 3d metals HSE06 missed the measured gap by 0.7 eV on average."}, "notes": ["That is with the moments along c, and is only an estimate, since a magnet's band edges may be other states in the two methods.", "Coordinates of k are in the reciprocal axes of the conventional cell.", "The remaining notes are on the crystal's structure and ground state.", "r²SCAN can choose the wrong magnetic order, or give one to a crystal that really has none."], "caution": "The crystal's structure or ground state is in some doubt; see the notes after the results.", "structure": {"cell": {"a": 7.421, "b": 11.231, "c": 5.363, "beta": 130.37}, "sites": [["K", "4g", 0, 0.3325, 0], ["Np", "2a", 0, 0, 0], ["O", "4i", 0.1038, 0, 0.5353], ["O", "8j", 0.2241, 0.1203, 0.1569]], "relaxed_in": "r²SCAN", "starting_structure": "a calculated one from the Alexandria database"}, "values": {"band_gap_eV": 2.57, "gap_type": "direct", "valence_top_at": "zone-boundary point k = (0, 0, 0.5)", "conduction_bottom_at": "zone-boundary point k = (0, 0, 0.5)", "least_direct_gap_eV": 2.57, "band_gap_with_spin_orbit_eV": 2.46, "sizes_of_the_largest_moments_within_atomic_spheres_μB": {"O": 0.31}}, "ground_state": {"method": "r²SCAN", "program": "dft", "energy_above_hull_meV_per_atom": 113, "band_gap_eV": 0.89, "band_gap_with_spin_orbit_eV": 0.78, "magnetic_order": "ferromagnetic", "kind_of_order_is_decided_in_this_method": false}, "notes_on_the_results": {"notes": ["Both edges belong to the minority spin.", "The gap with spin–orbit coupling is HSE06's, less the 0.11 eV that the coupling takes from the gap in r²SCAN on this structure.", "The remaining notes are on the crystal's structure and ground state.", "The crystal's relaxation began in space group P-1 with 9 atoms in the primitive cell, and ended within 0.03 Å of the higher symmetry of space group C2/m.", "The magnetic order is undecided, since the lowest states are too close to rank with confidence.", "The gap depends on the order: in r²SCAN and on the same k-points, another state, with opposed spins and no net moment, has a gap that is 0.15 eV wider."]}, "run_times": {"this_property": ["HSE06 single point with band energies (9 atoms, 45 k-points, bands at 9 k-points, spin-polarised): 2.5 min on 16 vCPUs (Intel Xeon)."]}}